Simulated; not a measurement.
{"formula": "CoTe6O13", "space_group": "P-1", "property": "band gap", "method": {"name": "HSE06, without phonons or spin–orbit coupling, but for the values that name the coupling", "program": "dft", "known_error": "In our tests on 44 magnetic insulators of 3d metals, HSE06 missed the measured gap, mostly an edge of absorption, by 0.7 eV on average, and was usually too wide."}, "notes": ["Excitations within a partly filled d shell can absorb light far below this gap.", "That is with the moments along c, and is only an estimate, since a magnet's band edges may be other states in the two methods.", "Coordinates of k are in the reciprocal axes of the conventional cell.", "The remaining notes are on the crystal's structure and ground state.", "The crystal's structure is within 0.1 Å of space group R-3.", "r²SCAN+U can choose the wrong magnetic order, or give one to a crystal that really has none.", "With a U, an order of the d orbitals can distort a crystal far more than it really does."], "structure": {"cell": {"a": 8.655, "b": 8.704, "c": 8.712, "alpha": 71.67, "beta": 71.95, "gamma": 71.95}, "sites": [["Co", "2i", 0.2429, 0.2452, 0.2425], ["Te", "2i", 0.03, 0.9204, 0.3236], ["Te", "2i", 0.0779, 0.6768, 0.9721], ["Te", "2i", 0.1683, 0.4857, 0.5584], ["Te", "2i", 0.3252, 0.0276, 0.9213], ["Te", "2i", 0.4383, 0.836, 0.5118], ["Te", "2i", 0.4873, 0.5578, 0.1672], ["O", "2i", 0.0468, 0.3805, 0.1331], ["O", "2i", 0.1031, 0.422, 0.3972], ["O", "2i", 0.1117, 0.8754, 0.8018], ["O", "2i", 0.1257, 0.1981, 0.8873], ["O", "2i", 0.1372, 0.0432, 0.3803], ["O", "2i", 0.1975, 0.6992, 0.4466], ["O", "2i", 0.1985, 0.8859, 0.1252], ["O", "2i", 0.2988, 0.5544, 0.804], ["O", "2i", 0.3821, 0.1329, 0.0449], ["O", "2i", 0.3973, 0.1033, 0.4216], ["O", "2i", 0.4134, 0.4118, 0.4122], ["O", "2i", 0.4209, 0.3969, 0.1033], ["O", "2i", 0.448, 0.195, 0.6997]], "relaxed_in": "r²SCAN+U (U = 2.3 eV on Co)", "starting_structure": "a measured one from the Crystallography Open Database"}, "values": {"band_gap_eV": 3.92, "gap_type": "indirect, but nearly direct", "valence_top_at": "zone-boundary point k = (0, 0.5, 0)", "conduction_bottom_at": "zone-boundary point k = (0.5, 0.5, 0.5)", "least_direct_gap_eV": 3.94, "least_direct_gap_at": "zone-boundary point k = (0.5, 0.5, 0.5)", "band_gap_with_spin_orbit_eV": 3.86, "sizes_of_the_largest_moments_within_atomic_spheres_μB": {"Co": 2.63}}, "ground_state": {"method": "r²SCAN+U", "program": "dft", "energy_above_hull_meV_per_atom": 6, "band_gap_eV": 3.21, "band_gap_with_spin_orbit_eV": 3.15, "magnetic_order": "antiferromagnetic"}, "notes_on_the_results": {"notes": ["The gap with spin–orbit coupling is HSE06's, less the 0.06 eV that the coupling takes from the gap in r²SCAN+U on this structure.", "The remaining notes are on the crystal's structure and ground state.", "The crystal's relaxation began in space group R-3 with 40 atoms in the primitive cell, and didn't keep that symmetry."]}, "run_times": {"this_property": ["HSE06 single point with band energies (40 atoms, 12 k-points, bands at 6 k-points, spin-polarised): 3.6 min on 32 vCPUs (Intel Xeon)."]}}